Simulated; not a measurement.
{"formula": "C2H6CdO6", "space_group": "P2_1/c", "property": "orbital make-up of the electronic states", "method": {"name": "r²SCAN+rVV10, with Löwdin's projections of the states", "program": "our DFT code", "known_error": "In our tests on 61 crystals, our DFT code and VASP agreed within 0.05 eV on a centre and 1 point on a share nine times in ten, but another choice of orbitals often changes a share by 10 to 60% of itself, and typically moves a centre by 0.1 eV, or by 0.3 for an early metal's d and 0.7 for a metal's p."}, "notes": ["Our DFT code projects the states on free atoms' orbitals, made orthogonal by Löwdin's method, and our own script averages over energy, so counts and shares are approximate.", "A shell's centre is the mean energy of the middle 80% of its filled states, over all its element's atoms, and its marks are the means around their 10% and 90% points. Its count includes its share of the bonds, so a formally empty shell has one too.", "What a shell has below the lowest energy that is counted, as in the 2s bands of N, O and F, is left out, so its count can be short.", "In our tests against measurement (in arXiv:1505.05245 and arXiv:2007.11150), r²SCAN put the d states of Zn and Cd 1.6 to 3.2 eV too high.", "Energies are from the valence-band top, and states are counted down to −12 eV, or −17 for Cd 4d. A shell may have gaps between its marks, so its centre is a mean and needn't be a level. Weight in a distant band can pull a mark far out, and the centre too.", "The shares of the highest filled and the lowest empty state are means over any states that are degenerate with them. Those within 0.3 eV can differ, since a flatter band nearby can outweigh that state.", "The rest of the states lies in shells that aren't named, such as most elements' outer s, or in no orbital, as between the atoms. At the lowest empty state it is so large that the named shells are a poor description. Most metals' empty p shells aren't projected on, so their neighbours' counts and shares take in part of that weight.", "The remaining notes are on the crystal's structure and ground state.", "The gap in r²SCAN+rVV10 is typically 20 to 30% too narrow, by our tests."], "structure": {"cell": {"a": 8.921, "b": 7.208, "c": 9.662, "beta": 97.39}, "sites": [["Cd", "2a", 0, 0, 0], ["Cd", "2d", 0.5, 0, 0.5], ["H", "4e", 0.0493, 0.1508, 0.2792], ["H", "4e", 0.1679, 0.0402, 0.6253], ["H", "4e", 0.2095, 0.1002, 0.2335], ["H", "4e", 0.2606, 0.6323, 0.4482], ["H", "4e", 0.3, 0.0783, 0.9763], ["H", "4e", 0.4157, 0.7655, 0.7539], ["C", "4e", 0.1647, 0.5977, 0.076], ["C", "4e", 0.4744, 0.1774, 0.2012], ["O", "4e", 0.0545, 0.7012, 0.0909], ["O", "4e", 0.1061, 0.1378, 0.1987], ["O", "4e", 0.2309, 0.5051, 0.4182], ["O", "4e", 0.2716, 0.6425, 0.0085], ["O", "4e", 0.4069, 0.0702, 0.275], ["O", "4e", 0.4228, 0.2242, 0.0786]], "relaxed_in": "r²SCAN+rVV10", "starting_structure": "a calculated one from the Materials Project"}, "values": {"filled_shells": {"Cd 4d": {"electrons_per_atom": 10.0, "centre_eV": -5.63, "lower_mark_eV": -6.8, "upper_mark_eV": -3.6}, "H 1s": {"electrons_per_atom": 0.5, "centre_eV": -6.04, "lower_mark_eV": -9.0, "upper_mark_eV": -0.7}, "C 2p": {"electrons_per_atom": 1.9, "centre_eV": -5.73, "lower_mark_eV": -8.7, "upper_mark_eV": -3.7}, "O 2p": {"electrons_per_atom": 4.9, "centre_eV": -3.2, "lower_mark_eV": -7.3, "upper_mark_eV": -0.5}}, "shares_within_0.3_eV_of_the_valence_band_top_percent": {"O 2p": 83, "Cd 4d": 7, "H 1s": 6, "C 2p": 1, "the rest": 2}, "shares_within_0.3_eV_of_the_conduction_band_bottom_percent": {"C 2p": 52, "O 2p": 32, "H 1s": 2, "the rest": 13}, "shares_of_the_highest_filled_state_percent": {"O 2p": 87, "Cd 4d": 11, "the rest": 1}, "shares_of_the_lowest_empty_state_percent": {"C 2p": 26, "O 2p": 15, "H 1s": 8, "the rest": 51}}, "ground_state": {"method": "r²SCAN+rVV10", "program": "our DFT code", "energy_above_hull_meV_per_atom": 91, "magnetic_order": "none"}, "run_times": {"this_property": ["Our DFT code, r²SCAN+rVV10 single point with density of states (60 atoms, 36 k-points, 336-point k-mesh for the density of states): 1.8 min on 16 vCPUs (AMD EPYC)."]}}